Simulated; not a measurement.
{"formula": "Mg3Ag4Ga", "space_group": "R-3m", "property": "plasma frequency and Fermi velocity", "method": {"name": "r²SCAN", "program": "The DFT code and BoltzTraP2 26.3.1", "known_error": "In our tests on 28 metals, its plasma frequencies missed the measured ones by 13% in the median and were mostly too high, most of all in the magnets Fe and FeSn, at 1.7 and 2.6 times the measured."}, "notes": ["BoltzTraP2 interpolated the bands from 144 irreducible k-points. The sums over the Fermi surface are at 300 K, without spin–orbit coupling. The plasma frequency is Drude's, unscreened. All electrons are taken to have one mean free path λ, which isn't calculated. Correlations that make electrons heavier are left out."], "structure": {"cell": {"a": 4.618, "c": 22.724}, "sites": [["Mg", "3a", 0, 0, 0], ["Mg", "6c", 0, 0, 0.2498], ["Ag", "6c", 0, 0, 0.1259], ["Ag", "6c", 0, 0, 0.3769], ["Ga", "3b", 0, 0, 0.5]], "relaxed_in": "r²SCAN", "starting_structure": "a calculated one, made by putting other elements into a structure from the Materials Project or the Crystallography Open Database and relaxing it with the learned potential PET-OMat"}, "values": {"plasma_frequency_eV": 7.49, "rms_fermi_velocity_1e5_m_per_s": 12.6, "resistivity_times_mean_free_path_1e-16_ohm_m2": 11.3, "lowest_plasma_frequency_eV": 7.06, "highest_plasma_frequency_eV": 7.69, "resistivity_times_mean_free_path_along_best_axis_1e-16_ohm_m2": 10.6, "resistivity_times_mean_free_path_along_worst_axis_1e-16_ohm_m2": 13.1}, "ground_state": {"method": "r²SCAN", "program": "dft", "energy_above_hull_meV_per_atom": 8, "magnetic_order": "none"}, "notes_on_the_results": {"notes": ["The plasma frequency is 7.69 eV in the ab plane and 7.06 along c, with a root mean square of 7.49. On their own k-mesh, these sums have 0.24 states per eV and atom at the Fermi level.", "The resistivity times λ is 10.6 × 10⁻¹⁶ Ω m² in the ab plane and 13.1 along c, with a harmonic mean of 11.3."]}, "run_times": {"this_property": ["r²SCAN single point with band energies, 2 runs (8 atoms, 392 k-points): 14 s (bands at 58 k-points) and 24 s (bands at 144 k-points) on 4 vCPUs (AMD EPYC).", "r²SCAN single point with band energies (8 atoms, 392 k-points, bands at 320 k-points): 11 s on 16 vCPUs (AMD EPYC).", "BoltzTraP2, band interpolation and Boltzmann transport, 2 runs (8 atoms, 5 bands): 12 s (58 irreducible k-points) and 15 s (144 irreducible k-points) on 4 vCPUs (AMD EPYC).", "Together these used 7.3 vCPU-minutes."]}}